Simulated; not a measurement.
{"formula": "CsRbUCl6", "space_group": "P-31c", "property": "refractive index and optical absorption", "method": {"name": "r²SCAN+U by independent particles, moved to HSE06's gap, without excitons, local fields, phonons or spin–orbit coupling", "program": "dft", "known_error": "We have no test on magnets, and in our tests on 54 other crystals with direct gaps over 1.2 eV, it missed the refractive index measured below the gap by 3% on average."}, "notes": ["In a magnet one shift for all transitions is crude, and those within an ion's own shell, which colour many such crystals, are missing. With uranium, spin–orbit coupling could lower the edge by anything from almost nothing to about 1.2 eV, and no value from this spectrum is corrected for that. If p, d or f levels of uranium form a band edge, spin–orbit coupling mixes them, which can brighten a weak or forbidden transition, though not one that parity forbids. r²SCAN+U misplaces the f levels of uranium, so the transitions from or to them are unreliable.", "Spin–orbit coupling, which is left out, splits a partly filled f shell, and may change the gap and this spectrum markedly.", "The onsets share the error of HSE06's gap. We have no test on such magnets, and in our tests on four magnetic dioxides of actinides HSE06 missed the measured gap by 0.3 eV on average.", "Coordinates of k are in the reciprocal axes of the conventional cell.", "The remaining notes are on the crystal's structure and ground state.", "The ground state's moments on uranium are the spins alone, without the orbital moments that spin–orbit coupling brings. The real moments on uranium, and their order, may be quite different, or they may vanish.", "In our tests on UO₂, CeO₂ and CeF₃, the gap in r²SCAN+U was about 1 to 3 eV too narrow (against the measured gaps in Chen and Kaltsoyannis, J. Phys. Chem. C 126, 11426, 2022; Lukens et al., Chemical Science, 2023; and Itoh et al., Journal of Luminescence, 2009).", "With spin–orbit coupling a gap in r²SCAN+U is usually too narrow, so it needn't be nearer the real one than the gap without.", "r²SCAN+U can choose the wrong magnetic order, or give one to a crystal that really has none."], "caution": "The crystal's structure or ground state is in some doubt; see the notes after the results.", "structure": {"cell": {"a": 8.295, "c": 11.505}, "sites": [["Cs", "2c", "1/3", "2/3", 0.25], ["Rb", "2b", 0, 0, 0], ["U", "2d", "2/3", "1/3", 0.25], ["Cl", "12i", 0.0784, 0.4005, 0.6185]], "relaxed_in": "r²SCAN+U (U = 1 eV on uranium)", "starting_structure": "a calculated one from the Alexandria database"}, "values": {"refractive_index_at_long_wavelengths": 1.61, "electronic_permittivity": 2.58, "refractive_index_at_589_nm": 1.63, "refractive_index_at_589_nm_by_polarisation": {"across c": 1.64, "along c": 1.62}, "birefringence_at_long_wavelengths": 0.018, "birefringence_at_589_nm": 0.019, "abbe_number": 37, "onset_of_direct_absorption_at_1_per_μm_eV": 4.74, "onset_above_band_gap_eV": 1.43, "onset_of_direct_absorption_at_10_per_μm_eV": 5.83, "direct_absorption_at_589_nm_per_μm": 0, "efficiency_of_an_ideal_solar_cell_0.5_μm_thick_by_direct_absorption_percent": 0.2}, "ground_state": {"method": "r²SCAN+U", "program": "dft", "energy_above_hull_meV_per_atom": 39, "magnetic_order": "ferromagnetic", "kind_of_order_is_decided_in_this_method": false}, "notes_on_the_results": {"notes": ["Every transition is moved up by 1.40 eV, which makes the least direct gap 3.32 eV, as in HSE06. That is also its band gap.", "The transition across r²SCAN+U's least direct gap, at a point near k = (0.67, −0.33, 0.03), is forbidden or nearly so: its Kane energy 2|p|²/m is under 0.01 eV. The first transition at that point whose mean Kane energy is 1 eV or more lies 2.61 eV higher.", "Direct absorption that is under 1 per μm, but can still matter in a thick piece, begins at the least direct gap of 3.32 eV.", "The polarisations' onsets lie close together: their spread, from where one reaches 1 per μm to where all do, is 0.01 eV.", "Up to 10 eV, the mean ε₂, smoothed by 0.1 eV, has 6 peaks, of which the lowest in energy and the most prominent are 0.40 at 5.0 eV, 1.7 at 5.9 eV, 1.6 at 6.8 eV and 3.7 at 8.0 eV.", "The remaining notes are on the crystal's structure and ground state.", "The magnetic order is undecided, since the lowest states are too close to rank with confidence. The spins lie 7.5 Å or more apart and hardly couple, so they would be paramagnetic at all but the lowest temperatures."]}, "run_times": {"this_property": ["HSE06 single point with band energies (18 atoms, 12 k-points, bands at 3 k-points, spin-polarised): 7.0 min on 16 vCPUs (Intel Xeon).", "HSE06 single point with band energies (18 atoms, 12 k-points, bands at 3 k-points, spin-polarised): 6.3 min on 32 vCPUs (Intel Xeon).", "PBEsol+U single point, 2 runs (18 atoms, 3 k-points, spin-polarised): 17 to 19 s each on 4 vCPUs (Intel Xeon).", "PBEsol+U search for the lowest filling of the orbitals (18 atoms, 3 k-points, spin-polarised, light settings): 61 s on 4 vCPUs (Intel Xeon).", "r²SCAN+U single point with independent-particle optics, 2 runs (18 atoms, 81 k-points, spin-polarised): 52 s (1 k-point for the optics, 62 empty bands) and 20 min (139 empty bands, k·p interpolation between the k-points) on 16 vCPUs (Intel Xeon).", "Together these used 11 vCPU-hours."]}}